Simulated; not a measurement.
{"step": "Hf(HCl)CpNCl* → HfCpNCl* + HCl*", "abbreviations": {"Cp": "cyclopentadienyl, C5H5"}, "face": "HfN(100)", "about": "Part of a network of reactions for the thermal atomic layer deposition of HfN on itself. The slab was cut from the crystal at rev-vdW-DF2's lattice (a = 4.529 Å), and is 6.9 Å thick, with its lowest 50% of atoms held and Hf and N outermost. In rev-vdW-DF2 it had the lowest surface energy of 6 endings with the film's own formula, of 6 low-index faces that aren't polar, each in its smallest cell. In rev-vdW-DF2's tests of this slab with Cl, CO and an adatom, a finer k-mesh than the energies' moved an energy of adsorption by up to 0.02 eV (1.1%), a wider cell (where the site was the same) by 0.01 eV (0.6%), and more held layers by 0.07 eV (3.0%), where the percentages are of those energies' mean size. Its low work function can bring the program's warning of density in the vacuum, but 7.5 Å more vacuum moved the energies of NH₃, NH₂ and Br by at most 0.001 eV (0.1% of their binding). Vibrations are taken on a rigid slab, so by the reduced mass the stretch of a bond to one of its N, other than H's, can be a quarter or more too low.", "method": "Plane-wave PAW DFT in our DFT code. rev-vdW-DF2 made the structures and vibrations, from starts that learned potentials proposed, and r²SCAN+rVV10, optB88-vdW and RPBE are single points on those structures. optB88-vdW is close kin to rev-vdW-DF2, so their agreement shows little, and RPBE has no dispersion, so it binds large fragments too weakly. A star marks what is adsorbed. Each fragment is alone in its cell on a clean face, where a film that grows is crowded and rough. Energies are electronic, with no zero-point energy unless they say so. The slab is Hf40N40, with its lowest 40 atoms held, in a cell of 1.03 nm² by 27.5 Å, with a dipole correction. Its k-mesh is 2×2 shifted for structures and 3×3 for energies, which are extrapolated from a Gaussian smearing of 0.2 eV. Each energy had a search for lower electronic states. rev-vdW-DF2's also tested for a magnet, and the other methods have spin only where it found one. Wavenumbers are with the slab held still, so by the reduced mass the stretch of a bond to one of its atoms is too low, by up to about half where that atom is much the lighter. Reactants and products are each at their lowest found, and apart, from runs that aren't among those timed here. Atoms count as bonded within 1.22 times the sum of their covalent radii plus 0.1 Å, and hollows of different stacking aren't told apart.", "search": "The learned potential PET-MAD began 18 scans and 40 guesses with the bonds half made, and refined the lowest, which it also tried at 24 other places. Another learned potential climbed from 32 copies of the lowest tops. DFT tried 3 of the lowest paths, and a lower one may exist. Moves between sites and conformers are taken to be faster than the step. One calculator jumped between all these structures, which is the likely cause of any warning on its trajectory's energy.", "known_errors": ["Against 15 barriers of small molecules on Ru, Rh, Ir and NiAl, derived from measurements (three are those of functionals that match molecular beams, one of them RPBE), the mean absolute error was 0.41 eV (46% of the mean size) in rev-vdW-DF2, 0.50 (55%) in r²SCAN+rVV10, 0.35 (39%) in optB88-vdW and 0.16 (18%) in RPBE. On average rev-vdW-DF2 put the 7 from the gas 0.56 eV (77%) too low, the 5 splittings on the surface 0.29 eV (31%) too low and the 3 recombinations 0.28 eV (22%) too high. In rev-vdW-DF2, 29 differences between them of over 0.2 eV (0.87 on average) were 58% off, and 86% had the right sign. So rev-vdW-DF2 missed our pass mark (0.2 eV and 25%, with differences under 50% off and 85% right in sign). RPBE met it. Trends between faces are barely tested. No measured case had a halogen, a precursor or a large ligand, or was on Mo or a silicide.", "In all 26 whole reactions that were checked against tabulated enthalpies (of metal halides, carbonyls and RuO₄), all four methods put the way from the gaseous precursor to the film too far uphill, by a mean 1.6 to 1.9 eV a molecule (47% to 57% of the mean size). Their spread doesn't show this error, and how it's shared among the steps is unknown.", "A random 162 steps were searched again on PET-MAD alone, about three times as hard and from another seed. In rev-vdW-DF2 its top was over 0.1 eV lower (about 14% of a typical barrier) in 24, and that much higher in 11. Only 10 of the lower ones were converged saddles that lead to the products, and those were at most 0.5 eV lower.", "As a test of the program alone, VASP made r²SCAN+rVV10 single points on the same structures for 1099 steps of smaller fragments without spin. Its barriers differed from our DFT code's by a mean 0.004 eV (0.6% of their mean size), and by at most 0.03."], "outcome": "The top is a saddle that was converged on DFT's forces, with a negative curvature along its mode. DFT relaxations from its two sides gave the structures before and after it. Those could stop at 0.05 eV/Å, so either may be a shelf and no true minimum. The Hf–Cl distance is already 3.37 Å in the minimum before this saddle, which is past what counts as a bond. ", "top_above_the_reactants_eV": {"rev-vdW-DF2": 0.25, "r²SCAN+rVV10": 0.67, "optB88-vdW": 0.25, "RPBE": -0.16, "range": "0.83 eV, 250% of their mean size (0.42 eV without RPBE)"}, "rates": {"about": "By transition-state theory, at kT/h over the highest in free energy of the top and the two sides, with no tunnelling, diffusion or count of equivalent paths. Where two fragments meet, a constant is per site, and is to be multiplied by both coverages. The adsorbate's atoms vibrate harmonically on a rigid slab, with imaginary modes and those under 50 cm⁻¹ raised to that, which understates the entropy of what is loosely bound.", "°C": [200, 300, 400], "forward": {"rev-vdW-DF2_zero_point_change_to_the_top_eV": 0.11, "rev-vdW-DF2_prefactor_over_the_top_at_300_°C_per_s": "7.4e+13", "log10_rate_constant_per_s": {"rev-vdW-DF2": [10.0, 10.7, 11.1], "r²SCAN+rVV10": [5.5, 7.0, 8.0], "optB88-vdW": [10.0, 10.7, 11.2], "RPBE": [13.0, 13.1, 13.1], "range": [7.5, 6.1, 5.1], "range_without_RPBE": [4.5, 3.7, 3.2]}}}, "in_rev-vdW-DF2": {"apart": {"Hf(HCl)CpNCl*": "Hf to 4 Hf and 1 N; C to 1 Hf (×2); C to 2 Hf (×3); Cl to 1 Hf; N to 1 Hf", "HfCpNCl*": "Hf to 4 Hf and 1 N; Cl to 1 Hf; N to 1 Hf"}, "along_the_path": {"before": {"eV_against_the_top_on_the_structures_mesh": -0.07, "parting_Hf1–Cl12_Å": 3.37, "bonded": "Hf to 4 Hf and 1 N; Cl to 1 Hf (×2); N to 1 Hf"}, "top": {"eV_against_the_top_on_the_structures_mesh": 0.0, "parting_Hf1–Cl12_Å": 4.13, "bonded": "Hf to 4 Hf and 1 N; Cl to 1 Hf; N to 1 Hf"}, "after": {"eV_against_the_top_on_the_structures_mesh": -0.1, "parting_Hf1–Cl12_Å": 5.43, "bonded": "Hf to 4 Hf and 1 N; Cl to 1 Hf (×2); N to 1 Hf"}}, "at_the_top": {"bonds_to_the_slab_Å": {"Hf1–N(s)": [2.43], "Hf1–Hf(s)": [3.04, 3.07, 3.48, 3.77], "Cl14–Hf(s)": [2.67], "N15–Hf(s)": [1.96]}, "own_bonds_Å": {"Hf1–C2": 2.59, "Hf1–C4": 2.53, "C2–C4": 1.42, "Hf1–C6": 2.46, "C4–C6": 1.41, "Hf1–C8": 2.45, "C6–C8": 1.44, "Hf1–C10": 2.57, "C2–C10": 1.41, "C8–C10": 1.44, "Cl12–H13": 1.31, "Hf1–Cl14": 2.55, "Hf1–N15": 1.93}, "bader_charge_e": -1.07, "bader_charges_e": {"Hf1": 1.8, "C2": -0.13, "C4": -0.14, "C6": -0.14, "C8": -0.28, "C10": -0.14, "Cl12": -0.31, "Cl14": -0.74, "N15": -1.45}, "work_function_eV": {"clean": 2.87, "with_it": 3.45}, "d_band_centre_of_the_bonded_atoms_when_clean_eV": 1.44, "largest_move_of_a_slab_atom_Å": 0.41, "wavenumbers_cm-1": "45i 44 53 58 63 70 76 89 101 118 193 213 237 250 262 287 293 306 592 595 608 707 741 764 786 825 830 855 874 990 995 1047 1052 1108 1238 1332 1353 1411 1423 2537 3050 3117 3129 3138 3151", "structure_Å": "Hf1 0.00 0.00 2.37; C2 -0.61 1.26 4.55; H3 0.18 1.64 5.20; C4 -1.18 -0.05 4.61; H5 -0.90 -0.83 5.31; C6 -2.14 -0.16 3.58; H7 -2.72 -1.04 3.35; C8 -2.14 1.08 2.85; H9 -2.92 1.38 2.14; C10 -1.22 1.96 3.50; H11 -0.97 2.97 3.18; Cl12 3.08 -2.73 2.73; H13 4.38 -2.60 2.70; Cl14 2.06 1.49 2.55; N15 -0.10 -1.92 2.17; Hf(s) 1.59 1.94 -0.04; Hf(s) 2.58 -1.15 -0.12; Hf(s) -1.57 0.94 -0.05; Hf(s) -0.46 -2.18 0.26; N(s) 0.56 -0.07 0.01"}}, "notes": ["HCl* has no energy, as it relaxed to Cl* + H*.", "In RPBE the top lies below the reactants or the products, so the barrier is only the rise to the higher of those."], "run_times": ["a search for a fragment's poses with the learned potential PET-MAD (95 atoms): 1,708 s on 16 vCPUs (Intel Xeon).", "a search for a step's saddles with the learned potential PET-MAD (95 atoms): 1,517 s on 16 vCPUs (Intel Xeon).", "rev-vdW-DF2 search for a saddle and its ends in our DFT code, with the learned potential PET-MAD choosing the steps, 3 runs (95 atoms): 388 to 4,318 s each on 16 vCPUs (AMD EPYC).", "rev-vdW-DF2 relaxation of a slab in our DFT code (80 atoms): 41 s on 16 vCPUs (AMD EPYC).", "rev-vdW-DF2 single point on a slab in our DFT code, with a search for lower electronic states, 3 runs (80 to 95 atoms): 36 to 578 s each on 16 vCPUs (AMD EPYC).", "r²SCAN+rVV10 single point on a slab in our DFT code, with a search for lower electronic states, 2 runs (80 to 95 atoms): 229 to 328 s each on 16 vCPUs (AMD EPYC, Intel Xeon).", "optB88-vdW single point on a slab in our DFT code, with a search for lower electronic states, 2 runs (80 to 95 atoms): 99 to 201 s each on 16 vCPUs (AMD EPYC, Intel Xeon).", "RPBE single point on a slab in our DFT code, with a search for lower electronic states, 2 runs (80 to 95 atoms): 87 to 116 s each on 16 vCPUs (AMD EPYC, Intel Xeon).", "searches for saddles and their ends with a learned potential, and not DFT (95 atoms): 13 s on one shared H100.", "rev-vdW-DF2 force constants of an adsorbate by finite differences in our DFT code, 3 runs (95 atoms): 732 to 1,347 s each on 16 vCPUs (AMD EPYC, Intel Xeon)."]}